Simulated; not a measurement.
{"formula": "YCo12B6", "space_group": "R-3m", "property": "surface energy and work function", "of": {"face": "(1 1 -2 0)", "terminations": ["YCo2B2, with 3 Co at 1.26 Å beneath it as cut", "3 Co, with 2 Co at 0.46 Å beneath it as cut"]}, "method": {"name": "r²SCAN on a slab", "program": "dft", "known_error": "In our r²SCAN tests on four faces of Fe and Ni, work functions were 0.25 to 1.0 eV too low, and Fe's mean surface energy matched measurement; other magnets' are untested."}, "notes": ["The slab was started in the crystal's magnetic order, and no other was tried at the face.", "The surface stress is rough: in our test on one face of a metal, it went from 0.8 to 1.9 N/m with the mesh and the thickness.", "The moments are sizes, for each element's outermost atoms, however deep those lie. Each is within a sphere whose radius is about 0.4 of its atom's shortest bond, so a change in that bond at the face changes the value by that alone.", "The cut breaks 27.7 Co–Co (2.45 to 2.54 Å), 20.2 Co–B (2.01 to 2.11 Å), 20.2 Y–Co (3.07 to 3.21 Å) and 5.0 Y–B (3.00 Å) bonds per nm², for the two new faces together.", "The slab's two sides differ, so its energy and stress are their means, and any pair of numbers is in the order of the terminations.", "The slab is bare and stoichiometric. A learned potential (PET-OMat) chose its cut and starting positions, from which r²SCAN relaxed it, with its middle held. A reconstruction may have been missed, and no other thickness was tried.", "The remaining notes are on the crystal's structure and ground state.", "r²SCAN puts the magnetic metals Cr, Fe and Co too low in energy beside many of their compounds, so one that has been made can seem unstable, most of all where that element is among its competing phases.", "r²SCAN can give a metal moments that are too large, or that the real one lacks, and can choose the wrong order."], "values": {"mean_surface_energy_J_per_m2": 2.64, "work_function_eV": [4.09, 4.51], "mean_tensile_surface_stress_averaged_over_directions_N_per_m": 1.3, "outer_atoms_move_out_from_slab_middle_A": [{"Co": -0.02, "B": -0.07, "Y": -0.31}, {"Co": {"least": -0.09, "greatest": 0.03}}], "moment_within_spheres_of_topmost_atoms_μB": [{"Co": 1.63}, {"Co": 1.74}], "their_moment_within_spheres_in_the_crystal_μB": [{"Co": 1.35}, {"Co": {"least": 0.46, "greatest": 1.35}}]}, "structure": {"cell": {"a": 9.342, "c": 7.358}, "sites": [["Y", "3a", 0, 0, 0], ["Co", "18g", 0.3674, 0, 0.5], ["Co", "18h", 0.0907, 0.9093, 0.3671], ["B", "18h", 0.1493, 0.8507, 0.6199]], "relaxed_in": "r²SCAN", "starting_structure": "a calculated one from the Materials Project", "slab": {"atoms": 57, "thickness_A": 14.0, "surface_cell": {"a": 5.93, "b": 7.29, "gamma": 113.3}}}, "ground_state": {"method": "r²SCAN", "program": "dft", "energy_above_hull_meV_per_atom": 22, "magnetic_order": "ferromagnetic"}, "run_times": {"this_property": ["The learned potential PET-OMat, first guess at the structure, which DFT may not use (19 atoms): 11 s on 4 vCPUs (Intel Xeon).", "The learned potential PET-OMat, screening and relaxations of candidate slabs, 4 runs: from 61 s (at most 96 atoms, 1 face) to 4.9 min (at most 96 atoms, 10 faces) on 16 vCPUs (AMD EPYC), summing to 11 min.", "r²SCAN relaxation in a fixed cell, 4 runs (spin-polarised, cell with vacuum): from 3.4 min (57 atoms, 25 k-points, 7 steps) to 6.3 min (57 atoms, 35 k-points, 7 steps) on 16 vCPUs (AMD EPYC), summing to 19 min.", "r²SCAN single point, 8 runs (spin-polarised): from 84 s (19 atoms, 1,200 k-points) to 5.6 min (57 atoms, 80 k-points, cell with vacuum) on 16 vCPUs (AMD EPYC), summing to 27 min.", "Together these used 15 vCPU-hours.", "These runs were for 4 cuts of its faces together."]}}